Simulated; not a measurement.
{"formula": "La2ZnS4", "space_group": "P2_1/m", "property": "effective masses", "method": {"name": "r²SCAN without spin–orbit coupling or phonons, as the bare bands' conductivity masses, averaged over each edge's carriers at 300 K", "program": "The DFT code and BoltzTraP2 26.3.1", "known_error": "In our tests against HSE06 with spin–orbit coupling, r²SCAN's mean masses were 8% off for the electrons of 12 semiconductors and 13% off for the holes of nine, which were mostly too light."}, "notes": ["A carrier's mass is the harmonic mean over directions.", "The distance to the next band is the least at one k-point, among the states within 0.1 eV of the edge.", "Coordinates of k are in the reciprocal axes of the conventional cell."], "caution": "The crystal's structure or ground state is in some doubt; see the notes after the results.", "structure": {"cell": {"a": 6.579, "b": 6.622, "c": 8.023, "beta": 108.01}, "sites": [["La", "2e", 0.2214, 0.25, 0.0553], ["La", "2e", 0.2507, 0.25, 0.5633], ["Zn", "2e", 0.7575, 0.25, 0.1931], ["S", "2e", 0.5586, 0.25, 0.3823], ["S", "2e", 0.5623, 0.25, 0.9005], ["S", "4f", 0.0053, 0.5074, 0.257]], "relaxed_in": "r²SCAN", "starting_structure": "a calculated one from the Alexandria database"}, "values": {"electron_mass_mₑ": 0.48, "electron_masses_by_direction_mₑ": {"at 9° from a": 0.44, "at 9° from the normal to the ab plane": 0.47, "along b": 0.55}, "electron_density_of_states_mass_mₑ": 0.47, "effective_density_of_conduction_states_at_300_K_per_cm3": 8.2e+18, "conduction_bottom_at": "zone-boundary point k = (0.5, 0, 0)", "distance_to_the_next_conduction_band_eV": 1.28, "hole_mass_mₑ": 0.7, "hole_masses_by_direction_mₑ": {"along b": 0.27, "at 3° from [10−1]": 2.9, "at 15° from [101]": 3.2}, "hole_density_of_states_mass_mₑ": 1.2, "effective_density_of_valence_states_at_300_K_per_cm3": 3.5e+19, "valence_top_at": "Γ", "distance_to_the_next_valence_band_eV": 0.2}, "ground_state": {"method": "r²SCAN", "program": "dft", "energy_above_hull_meV_per_atom": 83, "magnetic_order": "none"}, "notes_on_the_results": {"notes": ["The remaining notes are on the crystal's structure and ground state.", "Another structure of this formula, one built by analogy with a form of Y₂ZnS₄, in space group Pnma, lies 16 meV per atom below the crystal.", "At its size, the gap in r²SCAN is typically 20 to 40% too narrow, by our tests, and can be under half the real one."]}, "run_times": {"this_property": ["r²SCAN single point with band energies, 6 runs (14 atoms, 30 k-points): from 12 s (bands at 53 k-points) to 30 s (bands at 320 k-points) on 16 vCPUs, summing to 2.1 min.", "BoltzTraP2, band interpolation and Boltzmann transport (14 atoms, 3 bands, 726 irreducible k-points): 23 s on 4 vCPUs (AMD EPYC).", "Together these used 35 vCPU-minutes."]}}